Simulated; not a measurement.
{"formula": "Ti3NiAl3Si2", "space_group": "P-62m", "property": "magnetic ground state among collinear orders", "method": {"name": "r²SCAN", "program": "dft", "known_error": "On metals with no moment on V to Ni or in an f shell in our tests, it told rightly whether a magnet has a net moment or is an antiferromagnet in 4 of 7, gave moments to 7 of 18 that have no magnetic order, and made weak magnets' moments several times too large. Its competing phases and elements may have used any of our builds. Put on one zero, their energies agreed within 0.13 meV per atom in nine of ten, but about one magnetic run in fifty ended in another state."}, "notes": ["The moments are spins alone, and a site's is that within a sphere whose radius is about 0.4 of its atom's shortest bond."], "caution": "Some of these results are doubtful; see the notes after them.", "values": {"magnetic_order": "ferromagnetic", "kind_of_order_is_decided_in_this_method": false, "net_moment_μB_per_formula_unit": 1.58, "magnetisation_T": 0.14, "site_moments_μB": {"Ti": 0.37, "Ni": 0.08}, "spin_polarisation_at_fermi_level_percent": -9, "list_of_orders": [{"order": "parallel spins", "energy_meV_per_magnetic_atom": 0}, {"order": "no moments", "energy_meV_per_magnetic_atom": 3.4}]}, "structure": {"cell": {"a": 6.476, "c": 3.6}, "sites": [["Ti", "3f", 0.4048, 0, 0], ["Ni", "1a", 0, 0, 0], ["Al", "3g", 0.7549, 0, 0.5], ["Si", "2d", "1/3", "2/3", 0.5]], "relaxed_in": "r²SCAN", "starting_structure": "a calculated one from the Alexandria database"}, "ground_state": {"method": "r²SCAN", "program": "dft", "energy_above_hull_meV_per_atom": 82}, "notes_on_the_results": {"notes": ["By their coarse meshes of k-points, the list's energies can be several meV off.", "The polarisation is averaged over about 0.1 eV, and is negative since it favours the minority spin.", "The magnetic order is undecided, since the lowest states are too close to rank with confidence. One of them has no moments, and the values are for another. DFT often gives a metal weak moments that the real one lacks, so this one's may not be real.", "This is the lowest state found from seven collinear starts. The list's distances and energies, per Ti, are from rougher runs with fewer k-points, on the structure relaxed from parallel spins. With the two compared states relaxed and with the full k-points, the best other state lies 0.1 meV per Ti higher."]}}